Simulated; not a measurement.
{"formula": "SrRhSn4", "space_group": "Cmcm", "property": "optical response and colour of a metal", "method": {"name": "r²SCAN", "program": "dft", "known_error": "In our tests on 21 metals, its reflectance near 633 nm missed the measured one by 4 percentage points in the median, but by 19 to 28 in copper, TiN and AuAl₂, and in an earlier test by 38 in VN."}, "notes": ["The spectrum is that of independent particles, without local fields or spin–orbit coupling. The free electrons' damping isn't calculated, but taken as 0.1 eV. The transitions between bands are smeared by 0.1 eV, and their lifetimes, which would smooth peaks and dips, are left out.", "A reflectance is a flat surface's at normal incidence, and the colour is that of its mirror reflection in daylight. They and ε are means over polarisations. The film is free-standing and has that mean ε, and the sunlight is AM1.5G. The sphere is far smaller than the wavelength, and a value for a range is a mean over photon energy.", "The lowest plasmon is taken as the first energy at which ε₁ rises through zero with an ε₂ under 2, or under 5 if that zero is sharp. The strongest peak of energy loss can lie far higher. Over 8 eV ε₁ often grazes zero, so the plasmon can be many eV wide, and another zero could have counted. Its energy hasn't been tested against measurement."], "values": {"unscreened_plasma_energy_of_free_electrons_eV": 4.44, "least_unscreened_plasma_energy_over_polarisations_eV": 3.77, "polarisation_of_plasmon_and_onset": "along a", "lowest_plasmon_eV": 13.32, "interband_onset_eV": null, "reflectance_percent": {"450 nm": 57, "550 nm": 61, "633 nm": 65, "650 nm": 65}, "permittivity_at_633_nm": {"ε1": -9.9, "ε2": 21}, "interband_ε2": {"0.5 eV": 98, "0.75 eV": 65, "1 eV": 41, "1.25 eV": 32, "1.5 eV": 29, "2 eV": 20, "3 eV": 13, "5 eV": 6.2}, "plasmonic_quality_−ε1/ε2_at_633_nm": 0.48, "colour_CIELAB": {"L*": 83, "a*": 1, "b*": 4, "C*": 4}, "sunlight_absorbed_by_an_opaque_piece_percent": 33, "daylight_through_a_10_nm_film_percent": 23, "width_of_hyperbolic_range_eV": 0.0, "absorption_of_a_small_sphere_in_water_um2_per_um3": {"400 to 700 nm": 16, "700 to 1350 nm": 4.1}, "mean_interband_ε2_from_800_to_2500_nm": 49}, "structure": {"cell": {"a": 4.544, "b": 17.831, "c": 7.402}, "sites": [["Sr", "4c", 0, 0.3803, 0.25], ["Rh", "4c", 0, 0.7127, 0.25], ["Sn", "4a", 0, 0, 0], ["Sn", "4c", 0, 0.5668, 0.25], ["Sn", "8f", 0, 0.1904, 0.0407]], "relaxed_in": "r²SCAN", "starting_structure": "a calculated one from the Alexandria database"}, "ground_state": {"method": "r²SCAN", "program": "dft", "energy_above_hull_meV_per_atom": 35, "magnetic_order": "none"}, "notes_on_the_results": {"notes": ["The free electrons' plasma energy is 4.44 eV (4.8 along a, 3.8 along b and 4.7 along c). The plasmon is given for light polarised along a, where the crystal conducts best. With the transitions between bands, the lowest plasmon lies at 13.32 eV, where that polarisation's ε₁ rises through zero and ε₂, with the free electrons' part, is 0.50.", "For light polarised along a, the ε₂ of the transitions between bands is already over 1 at 0.3 eV, the lowest energy that is looked at, so no onset is given. A clear window, in which it stays under 1 just above the plasmon, is looked for only where the plasmon lies under 5 eV.", "At 633 nm, depending on the polarisation, it reflects 65% along a, 64% along b and 66% along c, a contrast of 3 points by the unrounded values.", "The absorption of a small sphere of it in water has no strong, clear peak between 0.5 and 5 eV, but rises to 85 μm² per μm³ by 5 eV. The sphere's plasmon needs ε₁ near −3.5 and a small ε₂."]}, "run_times": {"this_property": ["r²SCAN single point with independent-particle optics (12 atoms, 200 k-points, 100-point k-mesh for the optics, 188 bands, k·p interpolation between the k-points): 2.8 min on 4 vCPUs (AMD EPYC)."]}}